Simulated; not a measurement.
{"formula": "HgZn2S3", "space_group": "Fdd2", "property": "point defect", "of": {"defect": "Li on Zn's site", "site": ["Zn", "8a", 0, 0, 0.4993]}, "method": {"name": "r²SCAN supercell at one k-point, searched from several starting structures in PBEsol, corrected for its size, and set against HSE06's band edges", "program": "VASP 6.6.1, with our DFT code for the band edges and the permittivity, and pydefect 0.10.1 for the correction", "known_error": "Twenty-four acceptors' levels were 0.26 eV from measured ones on average, and mostly too deep; formation energies were 0.5 eV off for Schottky and Frenkel pairs, nearly all in halides, and a like calculation of neutral oxygen vacancies was 0.8 eV off."}, "notes": ["Charges from +1 to −1 were calculated, in a supercell of 72 atoms whose images lie 11.1 Å apart. There, at one mean-value k-point, away from Γ, VASP relaxed twelve defect structures with PBEsol, and then, with r²SCAN, the best at each charge that the defect held. A relaxation stops, often at its first step in the second functional, once it is predicted to gain under 4 meV more in the first or 8 meV in the second, and that gain is counted. One that runs out of steps may have up to 50 meV left. The size correction (after Kumagai and Oba) uses a static permittivity of 11.5 to 12.2 by axis. Of three sites it is on the one that is lowest at a charge of −1, by 0.08 and 0.10 eV in PBEsol. Its other charges were started only there, and on another site its levels may differ.", "The remaining notes are on the crystal's structure and ground state.", "The gap in r²SCAN is typically 20 to 30% too narrow, by our tests."], "structure": {"cell": {"a": 7.88, "b": 23.652, "c": 11.056}, "sites": [["Hg", "16b", 0.0033, 0.1707, 0], ["Zn", "8a", 0, 0, 0.4993], ["Zn", "8a", 0, 0, 0.9994], ["Zn", "16b", 0.0003, 0.165, 0.4996], ["S", "16b", 0.0012, 0.2584, 0.1338], ["S", "16b", 0.0161, 0.4207, 0.6224], ["S", "16b", 0.0174, 0.0824, 0.617]], "relaxed_in": "r²SCAN", "starting_structure": "a calculated one from the Alexandria database"}, "values": {"host_band_gap_eV": 2.11, "stable_charges": [1, 0, -1], "transition_levels": [{"charges": "+1/0", "above_valence_band_eV": 0.03, "below_conduction_band_eV": 2.08}, {"charges": "0/-1", "above_valence_band_eV": 0.06, "below_conduction_band_eV": 2.05, "kind": "shallow acceptor"}], "formation_energy_with_fermi_level_at_valence_band_top_eV": {"+1": 1.03, "0": 1.06, "-1": 1.11}, "formation_energy_with_fermi_level_in_mid_gap_eV": 0.06, "growth_for_these_energies": {"favours_the_defect": "most", "chemical_potentials_from_elements_at_0_K_eV": {"Li": -2.27, "Zn": -1.96}, "in_equilibrium_with": ["the phases into which the crystal would decompose, in its place", "elemental S", "solid ZnS from the Materials Project", "solid Li₂S from the Materials Project"]}}, "ground_state": {"method": "r²SCAN", "program": "our DFT code", "energy_above_hull_meV_per_atom": 21, "magnetic_order": "none"}, "notes_on_the_results": {"notes": ["Aligned by the mean electrostatic potential, HSE06's valence-band top lies 0.41 eV below r²SCAN's, and its conduction-band bottom 0.23 eV above r²SCAN's, whose gap is 1.46 eV with the supercell's settings. These values leave out spin–orbit coupling, which hardly changes the ground state's gap. Unless it is said below, a deep level stays put while those edges move, so its depth changes by that edge's shift.", "The level (0/−1) is shallow: no deeper state of its hole was found by a search that began in PBEsol, and a hydrogen-like model with a calculated band mass of 0.56 free-electron masses binds it by roughly 0.056 eV.", "At a charge of −1, it has 4 S at 2.41 Å, where Zn had 4 S at 2.36 Å. At a charge of +1, it has 4 S at 2.31 to 2.42 Å, where Zn had 4 S at 2.36 Å, and lies 0.5 Å off the site, and 2 S atoms have moved 1.0 Å off their sites, and two S have formed a bond of 2.10 Å.", "These energies put the crystal 21 meV per atom above its competing phases of other formulas, which is within the functional's error, so it is taken as level with them, which narrows the chemical potentials' range or fixes them.", "With the Fermi level less than 0.99 eV below the conduction-band bottom its energy is below zero, so it would form until it had pushed the Fermi level back.", "The level (+1/0) lies so near the valence-band top that the charge +1 may not be stable. This Li has no valence electron left to give once the defect's charge is −1, so at +1 the further holes are on the host's atoms. Only the nearest neighbours are listed, so longer bonds may be left out."]}, "run_times": {"this_property": ["Our DFT code, r²SCAN single point (24 atoms, 25 k-points): 24 s on 4 vCPUs (AMD EPYC).", "Our DFT code, HSE06 single point (24 atoms, 32 k-points): 2.3 min on 32 vCPUs (AMD EPYC).", "Our DFT code, r²SCAN single point with band energies (24 atoms, 48 k-points, bands at 4 k-points): 37 s on 4 vCPUs (AMD EPYC).", "Our DFT code, r²SCAN DFPT Γ-point phonons, permittivity and Born charges with their ground state (24 atoms, 48 k-points, further k-points of its own for the field's response): 6.1 min on 16 vCPUs (AMD EPYC).", "pydefect, finite-size charge corrections, 11 runs: 2 to 3 s each on 4 vCPUs, summing to 23 s.", "Its runs, timed or not, include those on the perfect crystal, and any on an element, but not those behind its hull of competing phases."]}}